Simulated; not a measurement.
{"formula": "NbO2", "space_group": "I4_1/a", "property": "infrared spectrum", "method": {"name": "r²SCAN, from the harmonic vibrations at Γ and the Born charges", "program": "dft", "known_error": "In our tests of r²SCAN on 200 measured infrared and Raman lines of 41 crystals, half of the frequencies were within 1.6% and nine in ten within 7%, soft ones worst, but no intensity was compared with a measurement."}, "notes": ["By symmetry, the optical modes are 9Ag + 9Bg + 9Eg, seen in Raman spectra alone; 8Au + 8Eu, seen in infrared spectra alone; and 9Bu, seen in neither.", "Only a few kinds of bond are examined in naming a mode's motion, so it may also stretch others.", "The lines are at their harmonic, transverse frequencies. Stability away from Γ wasn't calculated. Intensities are areas, averaged over directions and for a mole of the formula as it's written. A relative one has the largest as 100, and is null where symmetry forbids the line. Brackets give the direction of the field that is absorbed. Only the main shares of the kinetic energy are given.", "The remaining notes are on the crystal's structure and ground state.", "A crystal with this formula and space group has been made, but this one began from another, predicted structure, and needn't have the same arrangement of atoms."], "values": {"infrared_active_lines": 16, "strongest_line_cm-1": 566, "its_intensity_km_per_mol": 2062, "total_intensity_km_per_mol": 4436, "highest_polar_longitudinal_frequency_cm-1": 738, "lines": [{"frequency_cm-1": 72, "symmetry": "Bu", "relative_intensity": null, "raman_active": false, "kinetic_energy": "Nb 90%"}, {"frequency_cm-1": 81, "symmetry": "Au (∥ c)", "relative_intensity": 0, "raman_active": false, "kinetic_energy": "Nb 89%"}, {"frequency_cm-1": 108, "symmetry": "Eu (⊥ c)", "relative_intensity": 0, "raman_active": false, "kinetic_energy": "Nb 86%"}, {"frequency_cm-1": 128, "symmetry": "Bg", "relative_intensity": null, "raman_active": true, "kinetic_energy": "O 95%"}, {"frequency_cm-1": 131, "symmetry": "Bu", "relative_intensity": null, "raman_active": false, "kinetic_energy": "Nb 89%"}, {"frequency_cm-1": 159, "symmetry": "Ag", "relative_intensity": null, "raman_active": true, "kinetic_energy": "Nb 82%, O 18%"}, {"frequency_cm-1": 166, "symmetry": "Bg", "relative_intensity": null, "raman_active": true, "kinetic_energy": "Nb 89%"}, {"frequency_cm-1": 170, "symmetry": "Eg", "relative_intensity": null, "raman_active": true, "kinetic_energy": "Nb 90%"}, {"frequency_cm-1": 195, "symmetry": "Bg", "relative_intensity": null, "raman_active": true, "kinetic_energy": "Nb 88%"}, {"frequency_cm-1": 199, "symmetry": "Eg", "relative_intensity": null, "raman_active": true, "kinetic_energy": "Nb 93%"}, {"frequency_cm-1": 201, "symmetry": "Ag", "relative_intensity": null, "raman_active": true, "kinetic_energy": "Nb 93%"}, {"frequency_cm-1": 219, "symmetry": "Ag", "relative_intensity": null, "raman_active": true, "kinetic_energy": "O 90%"}, {"frequency_cm-1": 226, "symmetry": "Eu (⊥ c)", "relative_intensity": 45, "raman_active": false, "kinetic_energy": "O 81%, Nb 19%"}, {"frequency_cm-1": 239, "symmetry": "Bu", "relative_intensity": null, "raman_active": false, "kinetic_energy": "O 65%, Nb 35%"}, {"frequency_cm-1": 246, "symmetry": "Eg", "relative_intensity": null, "raman_active": true, "kinetic_energy": "O 95%"}, {"frequency_cm-1": 250, "symmetry": "Au (∥ c)", "relative_intensity": 0, "raman_active": false, "kinetic_energy": "O 66%, Nb 34%"}, {"frequency_cm-1": 267, "symmetry": "Eu (⊥ c)", "relative_intensity": 8, "raman_active": false, "kinetic_energy": "O 58%, Nb 42%"}, {"frequency_cm-1": 271, "symmetry": "Bu", "relative_intensity": null, "raman_active": false, "kinetic_energy": "O 96%"}, {"frequency_cm-1": 271, "symmetry": "Bg", "relative_intensity": null, "raman_active": true, "kinetic_energy": "O 91%"}, {"frequency_cm-1": 272, "symmetry": "Au (∥ c)", "relative_intensity": 1, "raman_active": false, "kinetic_energy": "O 91%"}, {"frequency_cm-1": 297, "symmetry": "Eu (⊥ c)", "relative_intensity": 6, "raman_active": false, "kinetic_energy": "O 68%, Nb 32%"}, {"frequency_cm-1": 299, "symmetry": "Bu", "relative_intensity": null, "raman_active": false, "kinetic_energy": "O 61%, Nb 39%"}, {"frequency_cm-1": 304, "symmetry": "Au (∥ c)", "relative_intensity": 11, "raman_active": false, "kinetic_energy": "O 76%, Nb 24%"}, {"frequency_cm-1": 311, "symmetry": "Eg", "relative_intensity": null, "raman_active": true, "kinetic_energy": "O 99%"}, {"frequency_cm-1": 332, "symmetry": "Bg", "relative_intensity": null, "raman_active": true, "kinetic_energy": "Nb 92%"}, {"frequency_cm-1": 343, "symmetry": "Eg", "relative_intensity": null, "raman_active": true, "kinetic_energy": "Nb 88%"}, {"frequency_cm-1": 346, "symmetry": "Ag", "relative_intensity": null, "raman_active": true, "kinetic_energy": "Nb 84%, O 16%"}, {"frequency_cm-1": 360, "symmetry": "Au (∥ c)", "relative_intensity": 20, "raman_active": false, "kinetic_energy": "O 55%, Nb 45%"}, {"frequency_cm-1": 385, "symmetry": "Eu (⊥ c)", "relative_intensity": 0, "raman_active": false, "kinetic_energy": "O 78%, Nb 22%", "motion": "stretches Nb–O"}, {"frequency_cm-1": 390, "symmetry": "Ag", "relative_intensity": null, "raman_active": true, "kinetic_energy": "O 92%", "motion": "stretches Nb–O"}, {"frequency_cm-1": 420, "symmetry": "Ag", "relative_intensity": null, "raman_active": true, "kinetic_energy": "O 100%"}, {"frequency_cm-1": 420, "symmetry": "Eg", "relative_intensity": null, "raman_active": true, "kinetic_energy": "O 95%", "motion": "stretches Nb–O"}, {"frequency_cm-1": 422, "symmetry": "Bg", "relative_intensity": null, "raman_active": true, "kinetic_energy": "O 99%", "motion": "stretches Nb–O"}, {"frequency_cm-1": 434, "symmetry": "Bu", "relative_intensity": null, "raman_active": false, "kinetic_energy": "O 92%", "motion": "stretches Nb–O"}, {"frequency_cm-1": 443, "symmetry": "Au (∥ c)", "relative_intensity": 0, "raman_active": false, "kinetic_energy": "O 91%"}, {"frequency_cm-1": 447, "symmetry": "Eu (⊥ c)", "relative_intensity": 0, "raman_active": false, "kinetic_energy": "O 88%"}, {"frequency_cm-1": 459, "symmetry": "Bg", "relative_intensity": null, "raman_active": true, "kinetic_energy": "O 91%"}, {"frequency_cm-1": 464, "symmetry": "Eg", "relative_intensity": null, "raman_active": true, "kinetic_energy": "O 91%"}, {"frequency_cm-1": 464, "symmetry": "Ag", "relative_intensity": null, "raman_active": true, "kinetic_energy": "O 93%"}, {"frequency_cm-1": 467, "symmetry": "Bu", "relative_intensity": null, "raman_active": false, "kinetic_energy": "O 77%, Nb 23%"}, {"frequency_cm-1": 556, "symmetry": "Bu", "relative_intensity": null, "raman_active": false, "kinetic_energy": "O 93%", "motion": "stretches Nb–O"}, {"frequency_cm-1": 563, "symmetry": "Au (∥ c)", "relative_intensity": 9, "raman_active": false, "kinetic_energy": "O 92%", "motion": "stretches Nb–O"}, {"frequency_cm-1": 566, "symmetry": "Eu (⊥ c)", "relative_intensity": 100, "raman_active": false, "kinetic_energy": "O 93%", "motion": "stretches Nb–O"}, {"frequency_cm-1": 576, "symmetry": "Bg", "relative_intensity": null, "raman_active": true, "kinetic_energy": "O 95%", "motion": "stretches Nb–O"}, {"frequency_cm-1": 583, "symmetry": "Eg", "relative_intensity": null, "raman_active": true, "kinetic_energy": "O 94%", "motion": "stretches Nb–O"}, {"frequency_cm-1": 593, "symmetry": "Ag", "relative_intensity": null, "raman_active": true, "kinetic_energy": "O 88%", "motion": "stretches Nb–O"}, {"frequency_cm-1": 642, "symmetry": "Ag", "relative_intensity": null, "raman_active": true, "kinetic_energy": "O 97%", "motion": "stretches Nb–O"}, {"frequency_cm-1": 702, "symmetry": "Eu (⊥ c)", "relative_intensity": 9, "raman_active": false, "kinetic_energy": "O 95%", "motion": "stretches Nb–O"}, {"frequency_cm-1": 706, "symmetry": "Bu", "relative_intensity": null, "raman_active": false, "kinetic_energy": "O 94%", "motion": "stretches Nb–O"}, {"frequency_cm-1": 708, "symmetry": "Au (∥ c)", "relative_intensity": 5, "raman_active": false, "kinetic_energy": "O 93%", "motion": "stretches Nb–O"}, {"frequency_cm-1": 742, "symmetry": "Eg", "relative_intensity": null, "raman_active": true, "kinetic_energy": "O 98%", "motion": "stretches Nb–O"}, {"frequency_cm-1": 768, "symmetry": "Bg", "relative_intensity": null, "raman_active": true, "kinetic_energy": "O 98%", "motion": "stretches Nb–O"}]}, "structure": {"origin_choice": 2, "cell": {"a": 9.688, "c": 5.991}, "sites": [["Nb", "16f", 0.0115, 0.0078, 0.2767], ["O", "16f", 0.1027, 0.4012, 0.0078], ["O", "16f", 0.1094, 0.3851, 0.4868]], "relaxed_in": "r²SCAN", "starting_structure": "a calculated one from the Open Quantum Materials Database"}, "ground_state": {"method": "r²SCAN", "program": "dft", "energy_above_hull_meV_per_atom": 0, "magnetic_order": "none"}, "notes_on_the_results": {"notes": ["The Born charges, as means over directions and each element's atoms, are 5.03 for Nb and −2.52 for O. A line's dipole needn't follow from the mean Born charges, since their principal values run from 2.29 to 8.17 for Nb and from −4.56 to −0.31 for O.", "The remaining notes are on the crystal's structure and ground state.", "At its size, the gap in r²SCAN is typically 20 to 40% too narrow, by our tests, and can be under half the real one."]}, "run_times": {"this_property": ["r²SCAN DFPT Γ-point phonons, permittivity and Born charges with their ground state (24 atoms, 160 k-points, further k-points of its own for the field's response): 1.9 min on 16 vCPUs (AMD EPYC)."]}}